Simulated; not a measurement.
{"formula": "TlMgMnBr5", "space_group": "C2/c", "property": "relaxed structure and formation energy", "method": {"name": "r²SCAN+U+rVV10 (U = 1.7 eV on Mn)", "program": "our DFT code", "known_error": "On oxides and halides with a U in our tests, it missed measured formation enthalpies by 0.03 eV per atom and volumes by 2% on average. Its competing phases and elements may have used any of our builds. Put on one zero, their energies agreed within 0.13 meV per atom in nine of ten, but about one magnetic run in fifty ended in another state."}, "notes": ["A learned potential took the relaxation's first steps, and DFT finished it. No distortion of lower symmetry was looked for, except any that an order of spins or orbitals brings, so the crystal may be unstable against one.", "The values with spin–orbit coupling rest on a further run, with no atom moved and the spins started along c. All the others leave it out. In our tests on six compounds, our DFT code and VASP differed by 0.01 eV per atom on average in the coupling's effect on the formation energy.", "The hull is built from a list of measured and predicted phases of these elements, in the same method. Most of those were relaxed by a learned potential and then loosely by DFT, which in a few left the potential's cell as it was.", "The energies of the metals with a U, and of O₂, F₂ and Cl₂, each have a shift that is fitted to measured formation enthalpies.", "A label such as Br1 counts that element's sites, in the structure's order.", "Our list of phases has no other structure of this formula, so none was compared.", "Its gap is called direct or indirect in the zone of the magnetic cell, which is twice as large as the crystal's primitive cell and folds its bands.", "In our tests on five chlorides and bromides, the gap in r²SCAN with a U was up to 1.5 eV too narrow.", "With spin–orbit coupling a gap in r²SCAN+U+rVV10 is usually too narrow, so it needn't be nearer the real one than the gap without.", "r²SCAN+U+rVV10 can choose the wrong magnetic order, or give one to a crystal that really has none."], "caution": "Some of these results are doubtful; see the notes after them.", "values": {"formation_energy_eV_per_atom": -1.294, "energy_above_hull_meV_per_atom": 72, "band_gap_eV": 4.15, "gap_is_direct": false, "least_direct_gap_eV": 4.17, "density_g_per_cm3": 4.62, "volume_Å3_per_atom": 30.67, "magnetic_order": "antiferromagnetic", "kind_of_order_is_decided_in_this_method": true, "net_moment_μB_per_formula_unit": 0.0, "formation_energy_with_spin_orbit_eV_per_atom": -1.268, "band_gap_with_spin_orbit_eV": 3.88, "dimensions_of_bonding": 3, "is_polar": false, "nearest_neighbours_Å": {"Mn–Br": 2.5, "Mg–Br": 2.58, "Tl–Br": 3.25}, "neighbours": {"Tl": "7 Br at 3.25 to 3.64 Å [2 more Br at 3.95 Å]", "Mg": "6 Br (2 at 2.58, 2 at 2.70 and 2 at 2.77 Å) [MgBr₆ octahedron, angles 84 to 96°]", "Mn": "4 Br (2 at 2.50 and 2 at 2.52 Å) [MnBr₄ tetrahedron, angles 100 to 116°]", "Br1": "2 Mg at 2.58 Å (138° apart) and 1 Tl at 3.25 Å", "Br2": "1 Mn at 2.50 Å, 1 Mg at 2.70 Å and 2 Tl at 3.26 and 3.64 Å", "Br3": "1 Mn at 2.52 Å, 1 Mg at 2.77 Å and 1 Tl at 3.44 Å"}, "lowest_mixture_of_other_formulas": [{"formula": "TlMnBr3", "space_group": "Pnma", "share_of_atoms": 0.625, "formation_energy_eV_per_atom": -1.159, "structure_is_by_analogy": true}, {"formula": "MgBr2", "space_group": "P-3m1", "share_of_atoms": 0.375, "formation_energy_eV_per_atom": -1.71, "structure_is_from": "the Materials Project"}], "energy_above_that_mixture_meV_per_atom": 72}, "structure": {"cell": {"a": 8.986, "b": 12.1, "c": 9.633, "beta": 110.46}, "sites": [["Tl", "4e", 0, 0.3448, 0.25], ["Mg", "4a", 0, 0, 0], ["Mn", "4e", 0, 0.6807, 0.25], ["Br", "4e", 0, 0.0763, 0.25], ["Br", "8f", 0.1192, 0.2004, 0.6038], ["Br", "8f", 0.1929, 0.4318, 0.9552]], "relaxed_in": "r²SCAN+U+rVV10 (U = 1.7 eV on Mn)", "before_relaxation": {"source": "a calculated one from the Alexandria database", "space_group": "C2/c", "cell": {"a": 9.292, "b": 12.35, "c": 9.921, "beta": 112.61}, "sites": [["Tl", "4e", 0, 0.3384, 0.25], ["Mg", "4a", 0, 0, 0], ["Mn", "4e", 0, 0.6851, 0.25], ["Br", "4e", 0, 0.0707, 0.25], ["Br", "8f", 0.1101, 0.2017, 0.6028], ["Br", "8f", 0.1929, 0.435, 0.9373]]}}, "notes_on_the_results": {"notes": ["The lowest orders that were compared lie within 1 meV per magnetic atom of each other, so in this method the crystal would order only below about 10 K, if at all, unless other pairs of spins couple more strongly.", "Through its 7 Br, Tl shares edges with 2 Tl, 4 Mg and 1 Mn, and corners with 4 Mn. Through its 6 Br, Mg shares edges with 4 Tl, and corners with 2 Mg (Mg–Br–Mg 138°) and 4 Mn. Through its 4 Br, Mn shares an edge with 1 Tl, and corners with 4 Tl and 4 Mg.", "The formation energy is relative to hcp Tl, hcp Mg, Mn's fitted energy and solid Br₂.", "Occupations of the d shells' natural orbitals, out of 1 for each spin, with U = 1.7 eV on Mn: Mn, majority 1.00 × 3, 0.99 × 2 and minority 0.08, 0.07, 0.06, 0.04, 0.03.", "Its band edges weren't searched for again with spin–orbit coupling, so its gap with that may be too wide."]}, "run_times": {"relaxation_and_ground_state": ["The learned potential PET-OMat, first guess at the structure, which DFT may not use (16 atoms): 9 s on 4 vCPUs (AMD EPYC).", "Our DFT code, r²SCAN+U+rVV10 single point, 14 runs (spin-polarised): from 7 s (16 atoms, 3×3×3 k-mesh) to 19 s (32 atoms, 18 k-points, light settings) on 16 vCPUs (Intel Xeon), summing to 3.0 min.", "Our DFT code, r²SCAN+U+rVV10 relaxation, 4 runs (spin-polarised): from 15 s (16 atoms, 3×3×3 k-mesh, 7 steps) to 56 s (32 atoms, 48 k-points, 2 steps) on 16 vCPUs, summing to 1.9 min.", "Our DFT code, r²SCAN+U+rVV10 single point with band energies, 4 runs (32 atoms, spin-polarised): from 27 s (8 k-points, bands at 13 k-points) to 2.5 min (48 k-points, bands at 39 k-points) on 16 vCPUs (Intel Xeon), summing to 6.2 min.", "Our DFT code, r²SCAN+U+rVV10+SOC single point with band energies (32 atoms, 8 k-points, bands at 13 k-points): 1.8 min on 16 vCPUs (Intel Xeon).", "Together these used 3.5 vCPU-hours."]}}